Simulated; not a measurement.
{"material": "CuZn(110) on W-ended W₂B(001) (CuAl₂ structure)", "family": "metal films on borides", "design": {"metal": "CuZn(110)", "substrate": "W2B(001):W"}, "interface": "CuZn(110) on W-ended W₂B(001) (CuAl₂ structure)", "metal_structure": "caesium chloride", "model": "A clean film on a clean face, at 0 K. It is strained to a common cell with at least six of its atoms to a layer, and never to a smaller one or a multiple of that, even where the two lattices match, so it usually meets the face at many different sites. The work of adhesion is the work to part them, or twice the metal's surface energy if that is less. The contact angle follows from it by the Young–Dupré equation.", "method": "r²SCAN+rVV10 with PAW at 450 eV, in the DFT code. The learned potential PET-MAD searched for the face's reconstruction and the film's placing, and DFT relaxed the lowest that it found, with the ceramic's lower half held and the film's outer layers rigid. There is no dipole correction. Each material's crystal and surface energy, and an insulator's band edges, were calculated once beforehand, and aren't among this design's timed runs.", "check_against_measurements": {"summary": "The work of adhesion was compared with published wetting, mostly read at second hand (Samsonov 1973, Passerone 2006 and 2007, and others). Nearly all is of liquid drops, whose works were divided by 0.78, the median ratio of the liquids' measured tensions to the calculated surface energies. On 18 pairs, changes were 1.21 J/m² off, against 1.36 for predicting none. All 18 were calculated to wet fully, though 13 were measured at over 90°, perhaps on oxidised faces. Each value is then twice the metal's surface energy, whatever the substrate. With one disputed pair, Cu on TiB₂, the method is no better than predicting no change. The height is unchecked. Those pairs are all on TiB₂, ZrB₂ and HfB₂, so the other borides are unchecked, as are films of Sb, Bi and compounds.", "properties": {"work of adhesion": {"bar": "missed, with an error in a change of 1.21 J/m² where at most 0.45 was allowed, and 55% of signs right where 80% were needed", "least_change_taken_as_resolved": "1.3 J/m²"}}}, "warnings": ["This face's ending names its highest atoms, or an ionic crystal's highest cation, which needn't make up its whole outer plane.", "The film is perfectly ordered, and none of its elements is let gather at a face. Its contact angle is only formal."], "work_of_adhesion_J_per_m2": 3.23, "work_to_part_J_per_m2": 3.94, "work_to_part_before_sides_relax_J_per_m2": 4.39, "work_to_part_by_PET_MAD_J_per_m2": 3.5, "given_back_as_sides_relax_J_per_m2": {"film": 0.28, "ceramic": 0.17}, "contact_angle_degrees": 0, "metal_surface_energy_J_per_m2": 1.61, "ceramic_surface_energy_mean_of_both_faces_J_per_m2": 3.58, "first_layer_above_highest_ceramic_atom_angstrom": 2.22, "first_layer_to_nearest_ceramic_atom": {"Cu–W": {"least_angstrom": 2.63, "mean_angstrom": 2.64, "film_atoms": 8, "film_atoms_near_the_least": 8, "near_means_within_angstrom": 0.35}, "Cu–B": {"least_angstrom": 3.26, "mean_angstrom": 3.61, "film_atoms": 8, "film_atoms_near_the_least": 4, "near_means_within_angstrom": 0.35}, "Zn–W": {"least_angstrom": 2.59, "mean_angstrom": 2.63, "film_atoms": 8, "film_atoms_near_the_least": 8, "near_means_within_angstrom": 0.35}, "Zn–B": {"least_angstrom": 3.73, "mean_angstrom": 3.84, "film_atoms": 8, "film_atoms_near_the_least": 8, "near_means_within_angstrom": 0.35}}, "in_the_top_angstrom_of_a_cell_of_the_bare_face": "4 W and 1 B", "area_angstrom2": 92.4, "film_principal_strains": [0.0129, -0.045], "angle_as_laid_between_film_shortest_in_plane_bond_and_face_shortest_repeat_degrees": 33.7, "k_mesh": [5, 2, 1], "crystals": ["W₂B is indexed in I4/mcm, with a = 5.551 Å, c = 4.748 Å, as DFT relaxed it. It started from the Crystallography Open Database's entry 1511333, which PET-MAD relaxed first.", "CuZn is indexed in Pm-3m, with a = 2.906 Å, as DFT relaxed it. It started from the Crystallography Open Database's entry 9008814, which PET-MAD relaxed first."], "structure_relaxed_by_PET_MAD": {"cell_angstrom": [[5.551, 0.0, 0.0], [0.0, 16.652, 0.0], [0.0, 0.0, 27.438]], "elements": ["W", "W", "W", "W", "W", "W", "W", "W", "W", "W", "W", "W", "B", "B", "B", "B", "B", "B", "W", "W", "W", "W", "W", "W", "W", "W", "W", "W", "W", "W", "B", "B", "B", "B", "B", "B", "W", "W", "W", "W", "W", "W", "W", "W", "W", "W", "W", "W", "B", "B", "B", "B", "B", "B", "W", "W", "W", "W", "W", "W", "W", "W", "W", "W", "W", "W", "B", "B", "B", "B", "B", "B", "Zn", "Zn", "Zn", "Zn", "Zn", "Zn", "Zn", "Zn", "Cu", "Cu", "Cu", "Cu", "Cu", "Cu", "Cu", "Cu", "Zn", "Zn", "Zn", "Zn", "Zn", "Zn", "Zn", "Zn", "Cu", "Cu", "Cu", "Cu", "Cu", "Cu", "Cu", "Cu", "Zn", "Zn", "Zn", "Zn", "Zn", "Zn", "Zn", "Zn", "Cu", "Cu", "Cu", "Cu", "Cu", "Cu", "Cu", "Cu", "Zn", "Zn", "Zn", "Zn", "Zn", "Zn", "Zn", "Zn", "Cu", "Cu", "Cu", "Cu", "Cu", "Cu", "Cu", "Cu"], "positions_angstrom": [[4.576, 14.907, 13.331], [4.46, 3.808, 13.357], [4.622, 9.206, 13.339], [1.012, 12.86, 13.336], [0.785, 1.835, 13.357], [1.074, 7.354, 13.323], [1.703, 15.673, 13.322], [1.761, 4.537, 13.337], [1.99, 10.153, 13.355], [3.867, 12.132, 13.36], [3.695, 0.881, 13.34], [3.742, 6.584, 13.33], [2.784, 13.886, 12.295], [2.71, 2.72, 12.285], [2.805, 8.34, 12.102], [-0.031, 16.669, 12.119], [-0.012, 5.564, 12.297], [0.064, 11.045, 12.284], [1.858, 12.05, 10.998], [1.809, 0.961, 10.997], [1.826, 6.476, 10.984], [3.684, 15.699, 10.987], [3.714, 4.613, 11.0], [3.762, 10.174, 10.996], [4.61, 12.939, 10.999], [4.563, 1.845, 10.996], [4.639, 7.371, 10.984], [0.947, 14.803, 10.986], [0.916, 3.722, 10.999], [0.964, 9.288, 10.997], [-0.014, -0.001, 9.84], [-0.003, 5.541, 9.764], [0.018, 11.116, 9.777], [2.778, 13.868, 9.764], [2.758, 2.788, 9.778], [2.789, 8.324, 9.85], [4.608, 14.82, 8.586], [4.608, 3.718, 8.586], [4.608, 9.269, 8.586], [0.943, 12.934, 8.586], [0.943, 1.833, 8.586], [0.943, 7.384, 8.586], [1.833, 15.71, 8.586], [1.833, 4.608, 8.586], [1.833, 10.159, 8.586], [3.718, 12.044, 8.586], [3.718, 0.943, 8.586], [3.718, 6.494, 8.586], [2.775, 13.877, 7.439], [2.775, 2.775, 7.439], [2.775, 8.326, 7.439], [0.0, 0.0, 7.448], [0.0, 5.551, 7.448], [0.0, 11.102, 7.448], [1.818, 12.063, 6.24], [1.818, 0.961, 6.24], [1.818, 6.512, 6.24], [3.733, 15.691, 6.24], [3.733, 4.589, 6.24], [3.733, 10.14, 6.24], [4.59, 12.92, 6.24], [4.59, 1.819, 6.24], [4.59, 7.369, 6.24], [0.961, 14.834, 6.24], [0.961, 3.732, 6.24], [0.961, 9.283, 6.24], [0.0, 16.652, 5.51], [0.0, 5.55, 5.51], [0.0, 11.101, 5.51], [2.776, 13.877, 5.5], [2.776, 2.775, 5.5], [2.776, 8.326, 5.5], [4.183, 22.112, 15.704], [4.415, 18.406, 15.693], [4.118, 13.789, 15.705], [3.903, 26.735, 15.691], [7.053, 22.532, 15.659], [7.272, 17.98, 15.716], [6.806, 14.209, 15.658], [6.588, 26.303, 15.707], [5.22, 24.299, 15.545], [5.918, 20.299, 15.556], [5.551, 16.317, 15.367], [5.532, 11.852, 15.609], [2.771, 24.64, 15.382], [2.782, 20.169, 15.597], [3.099, 15.982, 15.548], [2.396, 11.971, 15.554], [4.085, 24.385, 17.726], [4.239, 20.228, 17.693], [4.235, 16.057, 17.723], [4.072, 11.898, 17.699], [6.889, 24.388, 17.634], [6.988, 20.219, 17.776], [6.971, 16.061, 17.636], [6.88, 11.891, 17.778], [5.568, 22.317, 17.771], [5.636, 18.121, 17.788], [5.535, 13.953, 17.825], [5.447, 26.472, 17.821], [2.778, 22.286, 17.825], [2.871, 18.146, 17.823], [2.746, 13.992, 17.772], [2.677, 26.443, 17.783], [4.157, 22.453, 19.883], [4.157, 18.29, 19.883], [4.157, 14.127, 19.883], [4.157, 26.616, 19.883], [6.932, 22.453, 19.883], [6.932, 18.29, 19.883], [6.932, 14.127, 19.883], [6.932, 26.616, 19.883], [5.545, 24.534, 19.883], [5.545, 20.371, 19.883], [5.545, 16.208, 19.883], [5.545, 12.045, 19.883], [2.769, 24.534, 19.883], [2.769, 20.371, 19.883], [2.769, 16.208, 19.883], [2.769, 12.045, 19.883], [4.157, 24.534, 21.938], [4.157, 20.371, 21.938], [4.157, 16.208, 21.938], [4.157, 12.045, 21.938], [6.932, 24.534, 21.938], [6.932, 20.371, 21.938], [6.932, 16.208, 21.938], [6.932, 12.045, 21.938], [5.545, 22.453, 21.938], [5.545, 18.29, 21.938], [5.545, 14.127, 21.938], [5.545, 26.616, 21.938], [2.769, 22.453, 21.938], [2.769, 18.29, 21.938], [2.769, 14.127, 21.938], [2.769, 26.616, 21.938]]}, "structure_relaxed_by_DFT": {"cell_angstrom": [[5.551, 0.0, 0.0], [0.0, 16.652, 0.0], [0.0, 0.0, 27.438]], "elements": ["W", "W", "W", "W", "W", "W", "W", "W", "W", "W", "W", "W", "B", "B", "B", "B", "B", "B", "W", "W", "W", "W", "W", "W", "W", "W", "W", "W", "W", "W", "B", "B", "B", "B", "B", "B", "W", "W", "W", "W", "W", "W", "W", "W", "W", "W", "W", "W", "B", "B", "B", "B", "B", "B", "W", "W", "W", "W", "W", "W", "W", "W", "W", "W", "W", "W", "B", "B", "B", "B", "B", "B", "Zn", "Zn", "Zn", "Zn", "Zn", "Zn", "Zn", "Zn", "Cu", "Cu", "Cu", "Cu", "Cu", "Cu", "Cu", "Cu", "Zn", "Zn", "Zn", "Zn", "Zn", "Zn", "Zn", "Zn", "Cu", "Cu", "Cu", "Cu", "Cu", "Cu", "Cu", "Cu", "Zn", "Zn", "Zn", "Zn", "Zn", "Zn", "Zn", "Zn", "Cu", "Cu", "Cu", "Cu", "Cu", "Cu", "Cu", "Cu", "Zn", "Zn", "Zn", "Zn", "Zn", "Zn", "Zn", "Zn", "Cu", "Cu", "Cu", "Cu", "Cu", "Cu", "Cu", "Cu"], "positions_angstrom": [[4.551, 14.909, 13.294], [4.438, 3.835, 13.345], [4.686, 9.22, 13.327], [1.053, 12.878, 13.306], [0.725, 1.847, 13.337], [1.104, 7.292, 13.302], [1.671, 15.616, 13.302], [1.723, 4.552, 13.305], [2.051, 10.172, 13.337], [3.886, 12.162, 13.344], [3.639, 0.894, 13.326], [3.774, 6.585, 13.294], [2.793, 13.88, 12.17], [2.686, 2.734, 12.25], [2.828, 8.344, 12.112], [-0.054, 16.67, 12.115], [-0.018, 5.554, 12.174], [0.09, 11.06, 12.251], [1.861, 12.038, 10.966], [1.784, 0.958, 10.999], [1.833, 6.495, 10.952], [3.681, 15.71, 10.956], [3.703, 4.591, 10.969], [3.793, 10.176, 10.989], [4.624, 12.917, 10.969], [4.534, 1.849, 10.99], [4.646, 7.383, 10.956], [0.942, 14.822, 10.952], [0.914, 3.712, 10.966], [0.99, 9.284, 10.998], [-0.019, 0.011, 9.817], [-0.006, 5.544, 9.78], [0.024, 11.102, 9.772], [2.782, 13.87, 9.783], [2.751, 2.775, 9.774], [2.795, 8.337, 9.818], [4.608, 14.82, 8.586], [4.608, 3.718, 8.586], [4.608, 9.269, 8.586], [0.943, 12.934, 8.586], [0.943, 1.833, 8.586], [0.943, 7.384, 8.586], [1.833, 15.71, 8.586], [1.833, 4.608, 8.586], [1.833, 10.159, 8.586], [3.718, 12.044, 8.586], [3.718, 0.943, 8.586], [3.718, 6.494, 8.586], [2.775, 13.877, 7.439], [2.775, 2.775, 7.439], [2.775, 8.326, 7.439], [0.0, 0.0, 7.448], [0.0, 5.551, 7.448], [0.0, 11.102, 7.448], [1.818, 12.063, 6.24], [1.818, 0.961, 6.24], [1.818, 6.512, 6.24], [3.733, 15.691, 6.24], [3.733, 4.589, 6.24], [3.733, 10.14, 6.24], [4.59, 12.92, 6.24], [4.59, 1.819, 6.24], [4.59, 7.369, 6.24], [0.961, 14.834, 6.24], [0.961, 3.732, 6.24], [0.961, 9.283, 6.24], [0.0, 16.652, 5.51], [0.0, 5.55, 5.51], [0.0, 11.101, 5.51], [2.776, 13.877, 5.5], [2.776, 2.775, 5.5], [2.776, 8.326, 5.5], [4.212, 22.128, 15.666], [4.403, 18.356, 15.679], [4.109, 13.802, 15.666], [3.92, 26.681, 15.679], [7.024, 22.499, 15.642], [7.221, 17.995, 15.696], [6.849, 14.172, 15.642], [6.651, 26.322, 15.695], [5.253, 24.333, 15.497], [5.906, 20.269, 15.518], [5.538, 16.253, 15.348], [5.529, 11.84, 15.508], [2.784, 24.58, 15.347], [2.793, 20.165, 15.508], [3.069, 16.008, 15.497], [2.417, 11.943, 15.517], [4.085, 24.312, 17.68], [4.243, 20.174, 17.637], [4.236, 15.986, 17.68], [4.079, 11.848, 17.637], [6.892, 24.335, 17.595], [7.001, 20.146, 17.73], [6.981, 16.009, 17.594], [6.871, 11.821, 17.729], [5.579, 22.249, 17.756], [5.631, 18.055, 17.762], [5.547, 13.893, 17.785], [5.44, 26.4, 17.78], [2.774, 22.218, 17.785], [2.881, 18.074, 17.78], [2.742, 13.922, 17.756], [2.69, 26.382, 17.762], [4.16, 22.483, 19.83], [4.16, 18.32, 19.83], [4.16, 14.156, 19.83], [4.16, 26.646, 19.83], [6.936, 22.483, 19.83], [6.936, 18.32, 19.83], [6.936, 14.156, 19.83], [6.936, 26.646, 19.83], [5.548, 24.564, 19.83], [5.548, 20.401, 19.83], [5.548, 16.238, 19.83], [5.548, 12.075, 19.83], [2.773, 24.564, 19.83], [2.773, 20.401, 19.83], [2.773, 16.238, 19.83], [2.773, 12.075, 19.83], [4.16, 24.564, 21.885], [4.16, 20.401, 21.885], [4.16, 16.238, 21.885], [4.16, 12.075, 21.885], [6.936, 24.564, 21.885], [6.936, 20.401, 21.885], [6.936, 16.238, 21.885], [6.936, 12.075, 21.885], [5.548, 22.483, 21.886], [5.548, 18.32, 21.886], [5.548, 14.156, 21.886], [5.548, 26.646, 21.886], [2.773, 22.483, 21.886], [2.773, 18.32, 21.886], [2.773, 14.156, 21.886], [2.773, 26.646, 21.886]]}, "work_of_adhesion_is_capped": "The calculated work to part is larger than the metal's own work of cohesion, so the work of adhesion is the latter. The work to part is the interface's, and a margin of under about 0.1 J/m² doesn't settle which would break first.", "run_times": ["search of a film's placings with PET-MAD (136 atoms): 88 s on 16 vCPUs (AMD EPYC).", "r²SCAN+rVV10 relaxation of a slab, 5 runs (64 to 136 atoms): 95 to 590 s each on 16 vCPUs (AMD EPYC)."]}